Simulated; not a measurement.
{"formula": "Ga(NH3)2Cl3", "space_group": "C2/m", "property": "Bader charges", "method": {"name": "r²SCAN+rVV10, with Bader's analysis of the density", "program": "our DFT code", "known_error": "In our tests on over 100 crystals, our DFT code's and VASP's mean charges of an element differed by 0.01 e in the median, and by about 0.3 e at most, in perchlorates, where our DFT code's match a calculation with all the electrons."}, "notes": ["A Bader charge is not an oxidation state: in a salt it's usually smaller, and in an alloy it also counts how the atoms share the space.", "Our own script averages the atoms' charges, and gives any maximum of the density on a bond between two like atoms of a non-metal or metalloid to those atoms.", "The remaining notes are on the crystal's structure and ground state.", "The gap in r²SCAN+rVV10 is typically 20 to 30% too narrow, by our tests."], "values": {"mean_charges_e": {"Ga": 1.77, "N": -1.2, "H": 0.46, "Cl": -0.7}, "mean_basin_volumes_Å3": {"Ga": 8.6, "N": 13.9, "H": 3.4, "Cl": 30.2}}, "structure": {"cell": {"a": 10.892, "b": 4.943, "c": 7.371, "beta": 132.12}, "sites": [["Ga", "2a", 0, 0, 0], ["N", "4i", 0.0032, 0, 0.7318], ["H", "4i", 0.1139, 0, 0.4356], ["H", "8j", 0.0637, 0.1676, 0.7441], ["Cl", "2b", 0, 0.5, 0], ["Cl", "4i", 0.2901, 0, 0.2879]], "relaxed_in": "r²SCAN+rVV10", "starting_structure": "a calculated one, made by putting other elements into a structure from the Materials Project or the Crystallography Open Database and relaxing it with the learned potential PET-OMat"}, "ground_state": {"method": "r²SCAN+rVV10", "program": "our DFT code", "energy_above_hull_meV_per_atom": 19, "magnetic_order": "none"}, "run_times": {"this_property": ["Our DFT code, r²SCAN+rVV10 single point with Bader charges (12 atoms, 288 k-points): 9 s on 16 vCPUs (Intel Xeon)."]}}